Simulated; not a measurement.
{"formula": "GeO2", "space_group": "P4_2/mnm", "property": "a dopant's or impurity's charge states, levels and formation energy", "of": {"defect": "interstitial Cu"}, "series": ["Guests between the atoms in GeO2 (P4_2/mnm)", "Cu between the atoms in different crystals"], "results": {"r²SCAN": {"method": {"name": "r²SCAN supercell at one k-point, searched from several starting structures in PBEsol, corrected for its size, and set against HSE06's band edges, with the energies of the states that are stable or nearly so from a larger supercell of 234 atoms", "program": "VASP 6.6.1 for the supercells and the alignment of the band edges, and our DFT code for the host's permittivities, gap in HSE06 and competing phases, with our own scripts for the search, the relaxations and the size correction", "known_error": "As it's run here, against 10 measured levels of interstitials (all in Si or Ge), this method was 0.08 eV off on average, or 7% of the gap (18% at worst), where guessing mid-gap is 27% off. Any that it didn't find in the gap (2) count as at its edge. That passed our mark. The tests of the method as it's run here weren't blind: the calculation, and our rules for which values count, were refined after results on those cases had been seen, though nothing was fitted to them. Formation energies were checked only for 8 interstitial 3d metals in Si, and were 0.43 eV (16%) from measured ones on average, and mostly too low.", "formation_energies": "They are VASP's, all lowered by 0.31 eV, which is our DFT code's difference from it on single points at a charge of +2, each with its own elements. That is because VASP's PAW files here are lighter. At a charge of +1 the shifted energy still lies about 0.13 eV below our DFT code's. The codes' difference can change with the guest's valence and bonds, so at another charge most of that shift may not apply."}, "values": {"host_band_gap_in_HSE06_eV": 3.76, "stable_charges": [3, 2, 1, 0], "transition_levels": [{"charges": "+3/+2", "above_valence_band_eV": 0.36, "below_conduction_band_eV": 3.39}, {"charges": "+2/+1", "above_valence_band_eV": 2.45, "below_conduction_band_eV": 1.3}, {"charges": "+1/0", "rests_on": "a hydrogen-like model with r²SCAN's band mass", "above_valence_band_eV": 3.73, "below_conduction_band_eV": 0.02, "kind": "shallow donor"}], "formation_energy_with_fermi_level_at_valence_band_top_eV": {"+3": -1.21, "+2": -0.85, "+1": 1.6, "0": 5.34}, "formation_energy_with_fermi_level_in_mid_gap_eV": 2.91, "growth_for_these_energies": {"favours_the_defect": "most", "chemical_potentials_from_elements_at_0_K_eV": {"Cu": 0.0}, "in_equilibrium_with": ["elemental Cu"]}, "unpaired_electrons": {"+3": 0, "+2": 1, "+1": 0}, "capture_of_a_carrier": {"charge_before": 1, "captures": "hole", "zero_phonon_line_eV": 2.45, "relaxation_energy_eV": 1.57, "mean_phonon_energy_meV": null, "huang_rhys_factor": null, "classical_barrier_to_nonradiative_capture_eV": 0.12, "emission_peak_if_radiative_eV": 0.88, "emission_width_at_300_K_eV": null}}, "bader_charges": {"method": "Bader's partition of r²SCAN's density in our DFT code, on VASP's structures and spins, in units of e. They are usually much smaller than formal charges.", "by_the_cell's_charge": {"+3": {"guest": 1.28, "nearest_neighbours": [{"element": "O", "count": 6, "mean_charge": -1.2, "in_the_perfect_crystal": -1.3}]}, "+2": {"guest": 1.15, "nearest_neighbours": [{"element": "O", "count": 6, "mean_charge": -1.26, "in_the_perfect_crystal": -1.3}]}, "+1": {"guest": 0.68, "nearest_neighbours": [{"element": "O", "count": 4, "mean_charge": -1.27, "in_the_perfect_crystal": -1.3}]}}}, "second_code": {"method": "Our DFT code repeated the stable states in r²SCAN as single points on VASP's structures and spins, with its own PAW files and its own energies of the elements. It then searched each for a lower electronic state, with the spin free and the atoms held. The structures, the band edges, any change in a larger supercell and any hydrogen-like estimate are taken from the first calculation, so those aren't checked.", "levels_above_valence_band": {"(+3/+2)": {"VASP_eV": 0.36, "dft_eV": 0.46, "difference_as_percent_of_the_gap": 2.6}, "(+2/+1)": {"VASP_eV": 2.45, "dft_eV": 2.58, "difference_as_percent_of_the_gap": 3.5}}, "formation_energy_from_the_elements_in_mid_gap": {"VASP_eV": 3.22, "dft_eV": 2.91, "difference_as_percent": -9.5}, "search_by_charge": {"+3": "It found no state more than 0.05 eV lower.", "+2": "It found no state more than 0.05 eV lower.", "+1": "It found no state more than 0.05 eV lower."}}, "g0w0": {"method": "Our DFT code ran G₀W₀ from r²SCAN, without spin–orbit coupling, on the host's own cell, with a k-mesh of 5×3×3, and on the defect's closed shells, with the supercell's 96 sites and one k-point. A closed shell's quasiparticle gives the level with the atoms held, and our own code corrects that for the cell's size, taking its charge as a point. VASP's energy of the relaxation that follows is added where an electron leaves, and subtracted where one arrives. A level that takes several electrons at once is the mean of its steps. These levels weren't converged in the cell's size or checked against measurements, and a d or f level can depend strongly on the functional from which G₀W₀ starts.", "host's_gap_eV": 4.47, "levels": {"(+3/+2)": {"r²SCAN's_level_as_percent_of_HSE06's_gap": 10, "doubt": "Our DFT code warned of this quasiparticle, or it mixes several of r²SCAN's orbitals.", "G₀W₀'s_level_above_its_valence_band_eV": 0.27, "as_percent_of_its_gap": 6, "steps": [{"from_charge": 3, "to_charge": 2, "G₀W₀'s_level_with_the_atoms_held_eV": 0.99, "r²SCAN's_relaxation_energy_eV": 0.7, "change_in_a_larger_supercell_eV": -0.02}]}, "(+2/+1)": {"r²SCAN's_level_as_percent_of_HSE06's_gap": 65, "G₀W₀'s_level_above_its_valence_band_eV": 2.84, "as_percent_of_its_gap": 64, "steps": [{"from_charge": 1, "to_charge": 2, "G₀W₀'s_level_with_the_atoms_held_eV": 1.32, "r²SCAN's_relaxation_energy_eV": 1.57, "change_in_a_larger_supercell_eV": -0.04}]}}}}, "HSE06": {"method": {"name": "HSE06 supercell at one k-point, with the atoms relaxed from where r²SCAN left them after a search in PBEsol, and also from where the other hybrid did, and corrected for its size, with r²SCAN's changes of energy in a larger supercell of 234 atoms", "program": "Our DFT code, after the semilocal runs in VASP 6.6.1, with our own scripts for the search, the relaxations and the size correction", "known_error": "As it's run here, against 9 measured levels of interstitials (all in Si or Ge), this method was 0.13 eV off on average, or 12% of the gap (28% at worst), where guessing mid-gap is 26% off. Any that it didn't find in the gap (2) count as at its edge. That missed our pass mark, since it lacked over a fifth of the levels. It gave no value for 1 more. The tests of the method as it's run here weren't blind: the calculation, and our rules for which values count, were refined after results on those cases had been seen, though nothing was fitted to them."}, "values": {"host_band_gap_eV": 3.78, "stable_charges": [2, 1, 0], "transition_levels": [{"charges": "+2/+1", "above_valence_band_eV": 2.58, "below_conduction_band_eV": 1.2}, {"charges": "+1/0", "rests_on": "a hydrogen-like model with r²SCAN's band mass", "above_valence_band_eV": 3.75, "below_conduction_band_eV": 0.02, "kind": "shallow donor"}], "capture_of_a_carrier": {"charge_before": 1, "captures": "hole", "zero_phonon_line_eV": 2.58, "relaxation_energy_eV": 1.69, "mean_phonon_energy_meV": 58, "huang_rhys_factor": null, "classical_barrier_to_nonradiative_capture_eV": 0.12, "emission_peak_if_radiative_eV": 0.89, "emission_width_at_300_K_eV": 0.82}}}, "DD-RSH-CAM": {"method": {"name": "DD-RSH-CAM supercell at one k-point, with the atoms relaxed from where r²SCAN left them after a search in PBEsol, and also from where the other hybrid did, and corrected for its size, with r²SCAN's changes of energy in a larger supercell of 234 atoms", "program": "Our DFT code, after the semilocal runs in VASP 6.6.1, with our own scripts for the search, the relaxations and the size correction", "known_error": "As it's run here, against 9 measured levels of interstitials (all in Si or Ge), this method was 0.23 eV off on average, or 20% of the gap (54% at worst), and mostly too high, where guessing mid-gap is 26% off. Any that it didn't find in the gap (2) count as at its edge. That missed our pass mark, since it lacked over a fifth of the levels. It gave no value for 1 more. The tests of the method as it's run here weren't blind: the calculation, and our rules for which values count, were refined after results on those cases had been seen, though nothing was fitted to them."}, "values": {"host_band_gap_eV": 5.19, "stable_charges": [3, 2, 1, 0], "further_charges_may_be_stable": true, "transition_levels": [{"charges": "+3/+2", "above_valence_band_eV": 0.66, "below_conduction_band_eV": 4.54}, {"charges": "+2/+1", "above_valence_band_eV": 4.51, "below_conduction_band_eV": 0.69}, {"charges": "+1/0", "rests_on": "a hydrogen-like model with r²SCAN's band mass", "above_valence_band_eV": 5.17, "below_conduction_band_eV": 0.02, "kind": "shallow donor"}], "capture_of_a_carrier": {"charge_before": 1, "captures": "hole", "zero_phonon_line_eV": 4.51, "relaxation_energy_eV": 1.85, "mean_phonon_energy_meV": 62, "huang_rhys_factor": null, "classical_barrier_to_nonradiative_capture_eV": 0.95, "emission_peak_if_radiative_eV": 2.65, "emission_width_at_300_K_eV": 0.88}}}}, "agreement": "The functionals r²SCAN, HSE06 and DD-RSH-CAM agree that this defect can turn positive (a donor level), but not on its charges: in r²SCAN and DD-RSH-CAM it is stable at a charge of +3, +2, +1 and 0; in HSE06 at +2, +1 and 0. A level counts here however deep it is, and needn't dope the crystal. Further charges may be stable in DD-RSH-CAM. Of the levels that can be compared, (+2/+1) differs most: r²SCAN, HSE06 and DD-RSH-CAM put it 65%, 68% and 87% of the way up their gaps, and differ by 22% of the gap. These results aren't independent: the hybrids start from r²SCAN's structures and spins, or from each other's, and try no other charge, and r²SCAN takes HSE06's band edges. At a charge of +3 their spins differ, with a net moment of 0 μB in r²SCAN, 2 μB in HSE06 and 2 μB in DD-RSH-CAM.", "formation_energy_from_the_elements_in_mid_gap": {"about": "The guest comes from its element at 0 K, and any atom that it replaces returns to its own, so no compound limits their chemical potentials. The Fermi level is in the middle of HSE06's gap, and each method has its own lowest charge there. The elements have r²SCAN's structures and magnetic orders in each method, but for weak moments and moves worth under 0.05 eV, and any change that r²SCAN found in a larger supercell is added in each. Unless it's noted otherwise, the r²SCAN and rev-vdW-DF2 values are VASP's, shifted by our DFT code's difference from it on single points in r²SCAN. The HSE06 value comes from the same code and supercells as its levels, with no dispersion forces. The rev-vdW-DF2 value comes from single points in VASP on r²SCAN's structures and spins, at each charge within 0.5 eV of the lowest in r²SCAN. HSE06's and rev-vdW-DF2's formation energies haven't been checked against measurements. The shift of VASP's values is 0.31 eV downwards.", "r²SCAN": {"program": "VASP, shifted towards our DFT code", "charge": 2, "energy_eV": 2.91}, "HSE06": {"program": "our DFT code", "charge": 2, "energy_eV": 2.73, "by_charge_with_fermi_level_at_valence_band_top_eV": {"+2": -1.05, "+1": 1.53}}, "rev-vdW-DF2": {"program": "VASP, shifted towards our DFT code", "charge": 2, "energy_eV": 3.15}, "agreement": {"on_the_sign": "they agree", "spread_eV": 0.42, "spread_as_percent_of_the_mean_size": 14}}, "explaining_quantities": {"about": "These are for the first supercell, and the charges that came out stable, except those whose energy is only an estimate. Each functional relaxes from the last one's structure, and stops once it's predicted to gain under 8 meV more (16 in r²SCAN, after its first step), so distances may be a few hundredths of an Å off its own minimum, or still the last one's. One k-point can split bonds that should be equal, by as much as 6% for a soft centre in a narrow gap, and so a splitting of that size doesn't show a real distortion. A guest's move off its site may be false too. Orbitals are Kohn–Sham ones at the supercell's one k-point, which misses the band edges, and count from that functional's own valence-band top with no correction for the cell's charge, so they aren't transition levels. The nearest atoms needn't all be bonded.", "host_band_edges_on_r²SCAN's_structure_with_the_mean_potentials_aligned": {"r²SCAN": {"valence_band_top_eV": 0.0, "conduction_band_bottom_eV": 2.48}, "HSE06": {"valence_band_top_eV": -0.94, "conduction_band_bottom_eV": 2.82}}, "host_static_permittivity_in_r²SCAN_principal_values": [10.5, 14.3, 14.3], "r²SCAN": {"moments_and_shares": "within VASP's atomic spheres", "by_charge": {"+3": {"nearest_atoms_Å": {"O": [1.76, 1.76, 2.06, 2.06, 2.06, 2.07]}, "largest_move_of_a_host_atom_Å": 0.31, "the_cell's_moment_μB": 0, "highest_filled_orbital": {"eV": -0.32, "percent_on_the_guest": 2}, "lowest_empty_orbital": {"eV": 0.24, "percent_on_the_guest": 46}}, "+2": {"nearest_atoms_Å": {"O": [1.81, 1.81, 2.1, 2.1, 2.1, 2.1]}, "largest_move_of_a_host_atom_Å": 0.27, "the_cell's_moment_μB": 1, "moment_on_the_guest_μB": 0.62, "highest_filled_orbital": {"eV": 0.34, "percent_on_the_guest": 64}, "lowest_empty_orbital": {"eV": 1.85, "percent_on_the_guest": 66}}, "+1": {"no_atom_moved_in_this_functional": true, "nearest_atoms_Å": {"O": [1.94, 1.95, 1.95, 1.95]}, "largest_move_of_a_host_atom_Å": 0.22, "the_cell's_moment_μB": 0, "highest_filled_orbital": {"eV": 1.68, "percent_on_the_guest": 76}, "lowest_empty_orbital": {"eV": 3.37, "percent_on_the_guest": 0}}}}, "HSE06": {"moments_and_shares": "Hirshfeld's and Voronoi's, in our DFT code", "by_charge": {"+2": {"nearest_atoms_Å": {"O": [1.8, 1.8, 2.1, 2.1, 2.1, 2.1]}, "largest_move_of_a_host_atom_Å": 0.29, "the_cell's_moment_μB": 1, "moment_on_the_guest_μB": 0.71, "highest_filled_orbital": {"eV": -0.12, "percent_on_the_guest": 16}, "lowest_empty_orbital": {"eV": 3.97, "percent_on_the_guest": 61}}, "+1": {"nearest_atoms_Å": {"O": [1.93, 1.94, 1.94, 1.94]}, "largest_move_of_a_host_atom_Å": 0.2, "the_cell's_moment_μB": 0, "highest_filled_orbital": {"eV": 1.6, "percent_on_the_guest": 66}, "lowest_empty_orbital": {"eV": 4.75, "percent_on_the_guest": 0}}}}, "DD-RSH-CAM": {"moments_and_shares": "Hirshfeld's and Voronoi's, in our DFT code", "by_charge": {"+3": {"nearest_atoms_Å": {"O": [1.8, 1.8, 1.97, 1.97, 1.97, 1.97]}, "largest_move_of_a_host_atom_Å": 0.34, "the_cell's_moment_μB": 2, "moment_on_the_guest_μB": 1.3, "highest_filled_orbital": {"eV": -0.3, "percent_on_the_guest": 0}, "lowest_empty_orbital": {"eV": 4.41, "percent_on_the_guest": 65}}, "+2": {"nearest_atoms_Å": {"O": [1.81, 1.81, 2.09, 2.1, 2.1, 2.1]}, "largest_move_of_a_host_atom_Å": 0.31, "the_cell's_moment_μB": 1, "moment_on_the_guest_μB": 0.83, "highest_filled_orbital": {"eV": -0.25, "percent_on_the_guest": 1}, "lowest_empty_orbital": {"eV": 6.25, "percent_on_the_guest": 2}}, "+1": {"nearest_atoms_Å": {"O": [1.93, 1.94, 1.94, 1.94]}, "largest_move_of_a_host_atom_Å": 0.2, "the_cell's_moment_μB": 0, "highest_filled_orbital": {"eV": 1.31, "percent_on_the_guest": 58}, "lowest_empty_orbital": {"eV": 6.29, "percent_on_the_guest": 0}}}}}, "structure": {"host": {"relaxed_in": "r²SCAN", "relaxed_by": "our DFT code", "cell": {"a": 4.412, "c": 2.87}, "sites": [["Ge", "2a", 0, 0, 0], ["O", "4f", 0.3061, 0.3061, 0]], "starting_structure": "a measured one from the Crystallography Open Database"}, "defect_in_r²SCAN": {"supercell_vectors_Å": [[0.0, 8.823, -5.74], [8.823, 0.0, -5.74], [-8.823, 0.0, -5.74]], "the_16_nearest_atoms_from_the_guest_by_charge_Å": {"+3": [["O", -0.96, 1.47, 0.0], ["O", 0.95, -1.47, 0.0], ["O", -1.32, -0.83, 1.35], ["O", 1.32, 0.83, -1.35], ["O", 1.32, 0.83, 1.35], ["O", -1.32, -0.83, -1.35], ["Ge", 2.51, 0.03, 0.0], ["Ge", -2.51, -0.02, 0.0], ["Ge", 0.0, -2.36, 1.48], ["Ge", 0.0, 2.36, 1.48], ["Ge", 0.0, -2.36, -1.49], ["Ge", 0.0, 2.36, -1.49], ["O", 0.86, 3.08, 0.0], ["O", -0.86, -3.08, 0.0], ["O", -0.84, 1.36, 2.83], ["O", 0.84, -1.36, 2.83]], "+2": [["O", -0.98, 1.52, 0.0], ["O", 0.98, -1.52, 0.0], ["O", 1.34, 0.84, -1.37], ["O", -1.34, -0.84, 1.38], ["O", -1.34, -0.84, -1.37], ["O", 1.34, 0.85, 1.38], ["Ge", 2.47, 0.03, 0.0], ["Ge", -2.47, -0.03, 0.0], ["Ge", 0.01, -2.34, -1.47], ["Ge", 0.01, -2.34, 1.47], ["Ge", -0.01, 2.34, -1.47], ["Ge", -0.01, 2.34, 1.47], ["O", -0.87, -3.08, 0.0], ["O", 0.87, 3.08, 0.0], ["O", -0.85, 1.36, -2.84], ["O", 0.85, -1.36, -2.84]], "+1": [["O", -0.98, 1.5, -0.73], ["O", 1.01, -1.5, -0.73], ["O", -1.48, -1.01, 0.77], ["O", 1.51, 0.98, 0.76], ["Ge", -2.33, -0.03, -0.72], ["Ge", 0.0, 2.34, 0.76], ["Ge", 2.37, 0.01, -0.72], ["Ge", 0.04, -2.35, 0.76], ["O", -1.33, -0.86, -2.11], ["O", 1.37, 0.85, -2.11], ["O", -0.83, 1.34, 2.14], ["O", 0.87, -1.35, 2.14], ["Ge", 0.02, 2.23, -2.15], ["Ge", 0.03, -2.24, -2.15], ["Ge", -2.22, -0.01, 2.19], ["Ge", 2.25, 0.0, 2.19]]}}}, "notes": {"on all the methods": ["Charges from +3 to −1 were calculated, in a supercell of 96 atoms whose images lie 10.5 Å apart. There, at one mean-value k-point, away from Γ, VASP relaxed 38 defect structures with PBEsol, and then, with r²SCAN, the best at each charge that the defect held. A relaxation stops, often at its first step in the second functional, once it is predicted to gain under 4 meV more in the first or 8 meV in the second (16 after its first step), and that gain is counted. One that runs out of steps may have up to 50 meV left. The size correction (after Kumagai and Oba) uses a static permittivity of 10.5 to 14.3 by axis. Of the structures in PBEsol, 20 began from random places, at charges of +3, +2 and +1. Where PBEsol left other forms near the best there, the lowest few were relaxed in r²SCAN too. Last, four in PBEsol began from the best structure of a nearby charge. That stage found no clearly lower state that is counted. Since the first supercell's size can decide between close structures, one more of them, at a charge of +1, was relaxed in r²SCAN in a larger one too. No clearly lower state came of that.", "Only its likeliest places and some random ones were calculated, so a lower one may have been missed.", "A guest that takes a host atom's site, and leaves that atom between the others, can count as this defect too, but the search often misses such forms. The values aren't compared with those of the two as separate defects, which may cost less.", "Only the nearest neighbours are listed, so longer bonds may be left out.", "Every value leaves out spin–orbit coupling, which in r²SCAN hardly changes the host's gap.", "The host was relaxed with its symmetry kept. On a coarser k-mesh that both codes took, VASP's gap with the supercell's PAW files differs from our DFT code's in HSE06 by −0.042 eV (−1.1%), and in DD-RSH-CAM by −0.134 eV (−2.6%). The conduction-band bottom is set by our DFT code's gap, so depths below it from VASP's cells would change by as much against VASP's own.", "DD-RSH-CAM's share of exact exchange comes from the electronic permittivity in r²SCAN, and wasn't made self-consistent. Fitted to the screening in the random-phase approximation on r²SCAN's bands, its inverse range is 1.53 Å⁻¹.", "The search can still miss a lower structure. In 91 settled defects of a random sample, twelve further random starting structures at each charge that they held lowered the least energy at some Fermi level by over 0.1 eV in 11, in r²SCAN's first supercell. The median of those falls was 0.4 eV (17% of the gap), and the largest 1.9 eV. Counting unstable charges too, 27 of 424 states fell by over 0.1 eV. This record's values include no such further random structures.", "To scale any error here, 0.1 eV is 2.7% of this crystal's gap in HSE06. The tests and other runs of ours that the methods' notes cite mostly used earlier builds of the programs."], "on r²SCAN": ["Aligned by the mean electrostatic potential, HSE06's valence-band top lies 0.94 eV below r²SCAN's, and its conduction-band bottom 0.34 eV above r²SCAN's, whose gap is 2.48 eV with the supercell's settings. Unless it is said below, a deep level stays put while those edges move, so its depth changes by that edge's shift.", "With r²SCAN, VASP also relaxed the states that are stable or nearly so in a larger supercell, of 234 atoms whose images lie 13.5 Å apart, and corrected them likewise. That changed their energies by −0.01 eV at +3, −0.03 eV at +2 and −0.08 eV at +1. The results include those changes, while the structures and the relaxation that follows a capture are the first cell's. Any other charge takes the change of the nearest one that was repeated. Counting from the valence-band top, the first cell alone gave (+3/+2) at 0.39 eV; (+2/+1) at 2.50 eV; (+1/0) shallow, about 0.022 eV from the conduction-band bottom by a hydrogen-like model.", "The level (+1/0) is shallow: no deeper state of its electron was found by a search that began in PBEsol, and a hydrogen-like model with a calculated band mass of 0.27 free-electron masses binds it by roughly 0.022 eV.", "At a charge of +1, it has 4 O at 1.95 Å. At a charge of +2, with one unpaired electron and 62% of the atoms' spin on one Cu, it has 6 O at 1.81 to 2.10 Å. At a charge of +3, it has 6 O at 1.76 to 2.07 Å.", "At a charge of +1 the defect can capture a hole from the valence-band top, which frees 2.45 eV. The atoms then move, by 6.1 amu^½ Å in mass-weighted distance, and give 1.57 eV to phonons, so the emission peaks at 0.88 eV. Of that relaxation, 0.38 eV is the correction for the cell's size, mostly for the ions' polarisation beyond it. The motion and its forces are only those within the cell. The two states' parabolas cross 0.12 eV up, which is the classical barrier to capture without light. Any error in HSE06's gap passes into these energies. With the atoms held, the captured hole's level lies near its band as the supercell's own run has that, which needn't be at the edge from which these energies count. So it may be mixed with that band's states, which would weaken the forces, and the phonons' energy, the Huang–Rhys factor and any emission's width aren't settled. This isn't the light of a transition within Cu's own d or f shells, which wasn't calculated. In our tests of an earlier version of this method in GaN, emission peaks were 0.15 to 0.9 eV too low, or 4 to 26% of its gap.", "Where Cu has a partly filled d or f shell, its levels are less sure, since r²SCAN misplaces such a shell. No search was made for a distortion that traps its electron on the host's atoms, and one so light is taken to stay free.", "With the Fermi level less than 0.42 eV above the valence-band top its energy is below zero, so it would form until it had pushed the Fermi level back.", "The size correction reaches 1.8 eV in the first supercell, so the energy at a charge of +3 is less sure. The level (+3/+2) lies inside r²SCAN's own valence band, and would leave the gap if it moved with that edge to HSE06's. HSE06 often makes so wide a gap too narrow, by a few tenths of an eV or, in the widest, by over 2 eV, so levels may lie further from one edge or both than is given, and one just inside the true gap may be missed. The edges' error also passes into the formation energies of charged states, and of those with a shallow or localised carrier.", "The chemical potentials rest on energies at 0 K in r²SCAN, by our DFT code, of the elements, the host and any competing phases, each relaxed within its symmetry and searched for lower magnetic states in small cells. Those phases were picked from lists of known and predicted crystals by earlier calculations and learned potentials' estimates, so one may have been missed. Unmeasured cells that seem to be only the host with a little of the guest weren't counted."], "on HSE06": ["Our DFT code then relaxed the perfect cell and five of the defect's structures in HSE06, on the same lattice. The perfect cell's atoms moved by up to 0.01 Å, which gained 0.04 eV, and the defect's structures were given the same moves beforehand. The valence-band top and the gap of 3.78 eV are HSE06's by our DFT code for the crystal's own cell, whose atoms were relaxed likewise, but on a k-mesh and with its symmetry kept. That widened the gap by 0.02 eV.", "At each structure's end our DFT code searched for a lower electronic state, with the net spin free. The atoms were held in that search, so it can miss a state that is lower only once they have moved. For the states that count it found none more than 0.03 eV lower.", "At a charge of +3 the defect was also relaxed from the structure and spin that it has in DD-RSH-CAM, which gave the state that counts, whose gain on relaxing is from there.", "With r²SCAN, VASP also relaxed the states that are stable or nearly so in a larger supercell, of 234 atoms whose images lie 13.5 Å apart, and corrected them likewise. That changed their energies by −0.01 eV at +3, −0.03 eV at +2 and −0.08 eV at +1. HSE06 wasn't run in that cell, and its energies at those charges are given the same changes. Any other charge takes the change of the nearest one that was repeated.", "As the Fermi level rises through the gap, the defect's charge goes from +2 to +1, then 0. (+2/+1) lies 2.58 eV above the valence-band top and 1.20 eV below the conduction-band bottom. (+1/0) is shallow: no deeper state of its electron was found, and a hydrogen-like model with a calculated band mass of 0.27 free-electron masses binds it by roughly 0.022 eV. No negative state was found to be stable in the gap.", "Counting from the valence-band top, the study from r²SCAN's energies, in HSE06's gap of 3.76 eV on r²SCAN's structure, has (+3/+2) at 0.37 eV; (+2/+1) at 2.45 eV; (+1/0) shallow, about 0.022 eV from the conduction-band bottom by a hydrogen-like model.", "At a charge of +1, it has 4 O at 1.94 Å. At a charge of +2, with one unpaired electron and 70% of the atoms' spin on one Cu, it has 6 O at 1.80 to 2.10 Å.", "In HSE06 some of the charge is in a band at a charge of 0, so that state is left out.", "The defect's own relaxation in HSE06 gained 0.05 eV at +3, 0.04 eV at +2 and 0.04 eV at +1.", "At a charge of +1 the defect can capture a hole from the valence-band top, which frees 2.58 eV. The atoms then move, by 6.2 amu^½ Å in mass-weighted distance, and give 1.69 eV to phonons, so the emission peaks at 0.89 eV. Of that relaxation, 0.41 eV is the correction for the cell's size, mostly for the ions' polarisation beyond it. The motion and its forces are only those within the cell. By the forces that set off that motion, the phonons' mean energy is 58 meV. That makes the band 0.74 eV wide at half its height in the cold, and 0.82 eV at 300 K. The two states' parabolas cross 0.12 eV up, which is the classical barrier to capture without light. Any error in HSE06's gap passes into these energies. Stiff modes rule the phonons' mean energy, and far softer ones the atoms' motion, so that Huang–Rhys factor can't be trusted. This isn't the light of a transition within Cu's own d or f shells, which wasn't calculated. This hybrid's light, as it's calculated here, wasn't checked against measurement.", "Where Cu has a partly filled d or f shell, its levels are less sure, since its starting structures and spins come from semilocal functionals, and a hybrid too can misplace such a shell. No search was made for a distortion that traps its electron on the host's atoms, and one so light is taken to stay free.", "These further numbers aren't settled. A state at a charge of 0 isn't counted, since some of the charge is in a band. If it is counted, then by HSE06's own states, at +3, +2, +1 and 0, (+1/0) lies 0.72 eV inside the conduction band. The energy of so spread an electron depends on the cell. At its one k-point, the perfect crystal's lowest empty level lies 1.06 eV above the conduction-band bottom, and the electron gains up to 0.15 eV by exchange with itself.", "A shallow level's depth isn't the hybrid's own, since the model takes the mass and permittivity that the study in r²SCAN used. HSE06 often makes so wide a gap too narrow, by a few tenths of an eV or, in the widest, by over 2 eV, so levels may lie further from one edge or both than is given, and one just inside the true gap may be missed."], "on DD-RSH-CAM": ["Our DFT code then relaxed the perfect cell and five of the defect's structures in DD-RSH-CAM, on the same lattice. The perfect cell's atoms moved by up to 0.01 Å, which gained 0.12 eV, and the defect's structures were given the same moves beforehand. The valence-band top and the gap of 5.19 eV are DD-RSH-CAM's by our DFT code for the crystal's own cell, whose atoms were relaxed likewise, but on a k-mesh and with its symmetry kept. That widened the gap by 0.04 eV. DD-RSH-CAM's share of exact exchange falls from 100% at short range to 25% at long range, which is the inverse of the crystal's electronic permittivity, and is half way between at 0.3 Å.", "At each structure's end our DFT code searched for a lower electronic state, with the net spin free. The atoms were held in that search, so it can miss a state that is lower only once they have moved. At a charge of +3 the state that counts is that search's, with two unpaired electrons, and lies 0.80 eV below the state with no net spin from which the search began, which is part of its gain on relaxing.", "At a charge of +3 the defect was also relaxed from the structure and spin that it has in HSE06, which gave no clearly lower state that it holds tightly.", "With r²SCAN, VASP also relaxed the states that are stable or nearly so in a larger supercell, of 234 atoms whose images lie 13.5 Å apart, and corrected them likewise. That changed their energies by −0.01 eV at +3, −0.03 eV at +2 and −0.08 eV at +1. DD-RSH-CAM wasn't run in that cell, and its energies at those charges are given the same changes. Any other charge takes the change of the nearest one that was repeated.", "As the Fermi level rises through the gap, the defect's charge goes from +3 to +2, then +1, then 0. (+3/+2) lies 0.66 eV above the valence-band top and 4.54 eV below the conduction-band bottom. (+2/+1) lies 4.51 eV above the valence-band top and 0.69 eV below the conduction-band bottom. (+1/0) is shallow: no deeper state of its electron was found, and a hydrogen-like model with a calculated band mass of 0.27 free-electron masses binds it by roughly 0.022 eV. No negative state was found to be stable in the gap.", "Counting from the valence-band top, the study from r²SCAN's energies, in HSE06's gap of 3.8 eV, has (+3/+2) at 0.37 eV; (+2/+1) at 2.45 eV; (+1/0) shallow, about 0.022 eV from the conduction-band bottom by a hydrogen-like model. That puts (+3/+2) 3.39 eV and (+2/+1) 1.31 eV below HSE06's conduction-band bottom.", "At a charge of +1, it has 4 O at 1.94 Å. At a charge of +2, with one unpaired electron and 82% of the atoms' spin on one Cu, it has 6 O at 1.81 to 2.10 Å. At a charge of +3, with two unpaired electrons and 64% of the atoms' spin on one Cu, it has 6 O at 1.80 to 1.97 Å.", "In DD-RSH-CAM some of the charge is in a band at a charge of 0, so that state is left out.", "The defect's own relaxation in DD-RSH-CAM gained 1.04 eV at +3, 0.14 eV at +2 and 0.11 eV at +1.", "At a charge of +1 the defect can capture a hole from the valence-band top, which frees 4.51 eV. The atoms then move, by 6.2 amu^½ Å in mass-weighted distance, and give 1.85 eV to phonons, so the emission peaks at 2.65 eV. Of that relaxation, 0.41 eV is the correction for the cell's size, mostly for the ions' polarisation beyond it. The motion and its forces are only those within the cell. By the forces that set off that motion, the phonons' mean energy is 62 meV. That makes the band 0.80 eV wide at half its height in the cold, and 0.88 eV at 300 K. The two states' parabolas cross 0.95 eV up, which is the classical barrier to capture without light. Any error in DD-RSH-CAM's gap passes into these energies. Stiff modes rule the phonons' mean energy, and far softer ones the atoms' motion, so that Huang–Rhys factor can't be trusted. This isn't the light of a transition within Cu's own d or f shells, which wasn't calculated. This hybrid's light, as it's calculated here, wasn't checked against measurement.", "Where Cu has a partly filled d or f shell, its levels are less sure, since its starting structures and spins come from semilocal functionals, and a hybrid too can misplace such a shell. No search was made for a distortion that traps its electron on the host's atoms, and one so light is taken to stay free.", "These further numbers aren't settled. A state at a charge of 0 isn't counted, since some of the charge is in a band. If it is counted, then by DD-RSH-CAM's own states, at +3, +2, +1 and 0, (+1/0) lies 0.51 eV inside the conduction band. The energy of so spread an electron depends on the cell. At its one k-point, the perfect crystal's lowest empty level lies 1.17 eV above the conduction-band bottom, and the electron gains up to 0.46 eV by exchange with itself.", "A shallow level's depth isn't the hybrid's own, since the model takes the mass and permittivity that the study in r²SCAN used. In our tests on oxides of Zn, Cd or main-group metals, DD-RSH-CAM's gap was usually wider than the measured one, in nine of them by 0.7 eV on average. So this gap may be too wide, and levels may lie nearer one edge or both than is given.", "No charge more positive than +3 was calculated, though it may reach one, so a level may be missing, and the formation energy too high."]}, "run_times": ["HSE06 single point, with a search for lower states, in our DFT code, 2 runs (96 to 97 atoms): 311 to 1,626 s each on 8 vCPUs (AMD EPYC, Intel Xeon).", "HSE06 relaxation, with a search for lower states, in our DFT code, 6 runs (96 to 97 atoms): 208 to 3,771 s each on 8 vCPUs (AMD EPYC, Intel Xeon).", "HSE06 band edges of the host in our DFT code (6 atoms): 5 s on 16 vCPUs (AMD EPYC).", "HSE06 relaxation of the host's own cell in our DFT code (6 atoms): 18 s on 8 vCPUs (AMD EPYC).", "HSE06 band edges of the host in our DFT code (6 atoms): 11 s on 8 vCPUs (AMD EPYC).", "DD-RSH-CAM single point, with a search for lower states, in our DFT code, 2 runs (96 to 97 atoms): 430 to 1,441 s each on 8 vCPUs (AMD EPYC).", "DD-RSH-CAM relaxation, with a search for lower states, in our DFT code, 6 runs (96 to 97 atoms): 293 to 15,815 s each on 8 vCPUs (AMD EPYC, Intel Xeon).", "DD-RSH-CAM band edges of the host in our DFT code (6 atoms): 8 s on 16 vCPUs (AMD EPYC).", "DD-RSH-CAM relaxation of the host's own cell in our DFT code (6 atoms): 23 s on 8 vCPUs (AMD EPYC).", "DD-RSH-CAM band edges of the host in our DFT code (6 atoms): 26 s on 8 vCPUs (AMD EPYC).", "HSE06 single point of a reference in our DFT code (1 atoms): 38 s on 8 vCPUs (AMD EPYC).", "r²SCAN single point, with a search for lower states, in our DFT code, 4 runs (96 to 97 atoms): 49 to 729 s each on 8 vCPUs (AMD EPYC, Intel Xeon).", "r²SCAN single point of a reference in our DFT code (1 atoms): 4 s on 8 vCPUs (AMD EPYC).", "G₀W₀ of the host in our DFT code (6 atoms): 15 s on 16 vCPUs (Intel Xeon).", "G₀W₀ of a doped supercell in our DFT code, 2 runs (97 atoms): 82 to 223 s each on 16 vCPUs (AMD EPYC, Intel Xeon)."]}